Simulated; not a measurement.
{"formula": "Ba2Cu2O5", "space_group": "Pna2_1", "property": "refractive index and optical absorption", "method": {"name": "r²SCAN by independent particles, moved to HSE06's gap, without excitons, local fields, phonons or spin–orbit coupling", "program": "dft"}, "notes": ["The onsets share the error of HSE06's gap. In our one test on a compound with trivalent Cu, Ag or Au, the mixed-valent AgO, HSE06's gap was a few tenths of an eV narrower than the measured one, though it often overstates other metals' gaps between d levels.", "Coordinates of k are in the reciprocal axes of the conventional cell.", "The remaining notes are on the crystal's structure and ground state.", "In our tests on oxides and fluorides of Cu or Ag that is beyond divalent, the gap in r²SCAN was typically 45 to 65% narrower than HSE06's, which may itself be too wide."], "caution": "Some of these results are doubtful; see the notes after them.", "values": {"refractive_index_at_long_wavelengths": 2.17, "electronic_permittivity": 4.71, "refractive_index_at_589_nm": 2.38, "refractive_index_at_589_nm_by_polarisation": {"along a": 2.6, "along b": 1.99, "along c": 2.5}, "birefringence_at_long_wavelengths": 0.415, "birefringence_at_589_nm": 0.612, "abbe_number": null, "onset_of_direct_absorption_at_1_per_μm_eV": 2.71, "onset_above_band_gap_eV": 0.15, "onset_of_direct_absorption_at_10_per_μm_eV": 2.79, "direct_absorption_at_589_nm_per_μm": 0, "efficiency_of_an_ideal_solar_cell_0.5_μm_thick_by_direct_absorption_percent": 8.1}, "structure": {"cell": {"a": 10.596, "b": 4.125, "c": 13.91}, "sites": [["Ba", "4a", 0.0434, 0.1818, 0], ["Ba", "4a", 0.2088, 0.171, 0.3227], ["Cu", "4a", 0.0126, 0.3406, 0.708], ["Cu", "4a", 0.2346, 0.1569, 0.6188], ["O", "4a", 0.044, 0.6642, 0.331], ["O", "4a", 0.0819, 0.3274, 0.5865], ["O", "4a", 0.1255, 0.4425, 0.1624], ["O", "4a", 0.164, 0.1617, 0.7405], ["O", "4a", 0.2085, 0.672, 0.9964]], "relaxed_in": "r²SCAN", "starting_structure": "a calculated one from the Materials Project"}, "ground_state": {"method": "r²SCAN", "program": "dft", "energy_above_hull_meV_per_atom": 28, "magnetic_order": "none"}, "notes_on_the_results": {"notes": ["The shift to HSE06's gap, of 1.36 eV, is probably set by d or f levels. It would then be false for the other transitions, and this spectrum far from the real one.", "Every transition is moved up by 1.36 eV, which makes the least direct gap 2.70 eV, as in HSE06. The band gap in HSE06 is 2.55 eV, and without phonons nothing is absorbed between the two.", "The transition across r²SCAN's least direct gap, at a point near k = (0, 0, 0.17), is weak: its Kane energy 2|p|²/m is 0.02 eV, as a mean over polarisations (0.06 along a, 0.01 along b and 0.00 along c). Several states lie at each end, and the Kane energy is summed over those at one end. The first transition at that point whose mean Kane energy is 1 eV or more lies 1.85 eV higher. But absorption is strong just above that gap, so the transition across the least direct gap doesn't describe the edge.", "The polarisations' onsets lie close together: their spread, from where one reaches 1 per μm to where all do, is 0.05 eV.", "Up to 10 eV, the mean ε₂, smoothed, has peaks of 4.7 at 3.0 eV, 6.3 at 4.9 eV and 3.0 at 7.9 eV.", "The mean index rises by 0.3077 from 656 to 486 nm, for an Abbe number of 4.5, which doesn't count, since the crystal absorbs at or near those wavelengths.", "Sunlight (AM1.5G) offers 5.6 mA/cm² above the band gap of 2.55 eV, of which a film 500 nm thick on a mirror, with no reflection at its front, absorbs 3.9 by direct transitions. With only the radiative loss of a perfect absorber with that gap, a film's efficiency would be 8.1%. That is as uncertain as the absorption near the edge.", "The shift exceeds the gap that it corrects, so the strength of the absorption near the edge is uncertain.", "If this gap lies between the filled and the empty d levels of Cu, HSE06 may overstate it, since in pyrite it sets such levels over 1 eV farther apart than GW does (Zhang and Jiang, 2021, Front. Chem. 9, 747972). The onsets would then be too high, and the index too low.", "In hindsight, the test on AgO probably shows no error of HSE06's.", "The remaining notes are on the crystal's structure and ground state.", "Learned potentials relaxed some other structures of this formula and put them higher, and DFT didn't calculate them, so one may still be lower."], "on_the_method": {"known_error": "In our test on pyrite, in which so large a shift was set by d levels, this method put the edge of absorption over 1 eV too high."}}, "run_times": {"this_property": ["HSE06 single point with band energies (36 atoms, 24 k-points, bands at 6 k-points): 1.8 min on 32 vCPUs (AMD EPYC).", "r²SCAN single point with independent-particle optics, 2 runs (36 atoms, 36 k-points): 74 s (1 k-point for the optics, 88 empty bands) and 19 min (162 empty bands) on 16 vCPUs (AMD EPYC).", "Together these used 6.4 vCPU-hours."]}}